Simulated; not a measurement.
{"formula": "Cu2NiF8", "space_group": "P2_1/c", "property": "band gap", "method": {"name": "HSE06, without phonons or spin–orbit coupling", "program": "dft", "known_error": "In our tests on 44 magnetic insulators of 3d metals, HSE06 missed the measured gap, mostly an edge of absorption, by 0.7 eV on average, and was usually too wide."}, "notes": ["Coordinates of k are in the reciprocal axes of the conventional cell.", "The remaining notes are on the crystal's structure and ground state.", "r²SCAN+U can choose the wrong magnetic order, or give one to a crystal that really has none."], "caution": "The crystal's structure or ground state is in some doubt; see the notes after the results.", "structure": {"cell": {"a": 5.248, "b": 4.923, "c": 10.528, "beta": 108.73}, "sites": [["Cu", "4e", 0.3701, 0.2422, 0.3151], ["Ni", "2a", 0, 0, 0], ["F", "4e", 0.0806, 0.2012, 0.1725], ["F", "4e", 0.1672, 0.219, 0.4209], ["F", "4e", 0.3404, 0.7113, 0.543], ["F", "4e", 0.4289, 0.7521, 0.2892]], "relaxed_in": "r²SCAN+U (U = 2.4 eV on Ni)", "starting_structure": "a guess, made by putting other elements into another crystal's structure, and relaxing or resizing it with learned potentials"}, "values": {"band_gap_eV": 2.22, "gap_type": "direct", "valence_top_at": "zone-boundary point k = (0.5, 0, 0)", "conduction_bottom_at": "zone-boundary point k = (0.5, 0, 0)", "least_direct_gap_eV": 2.22, "sizes_of_the_largest_moments_within_atomic_spheres_μB": {"Ni": 1.74}}, "ground_state": {"method": "r²SCAN+U", "program": "dft", "energy_above_hull_meV_per_atom": 95, "band_gap_eV": 0.94, "magnetic_order": "antiferromagnetic", "kind_of_order_is_decided_in_this_method": false}, "notes_on_the_results": {"notes": ["The valence bands are as high at the zone-boundary point k = (0.5, 0.5, −0.5), to within 0.01 eV.", "The remaining notes are on the crystal's structure and ground state.", "The crystal's relaxation moved far from the starting structure.", "The magnetic order is undecided, since the lowest states are too close to rank with confidence."]}, "run_times": {"this_property": ["HSE06 single point with band energies (22 atoms, 32 k-points, bands at 4 k-points, spin-polarised): 93 s on 16 vCPUs (AMD EPYC)."]}}